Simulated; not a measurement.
{"formula": "CePO4", "space_group": "P2_1/c", "property": "surface energy and band edges", "of": {"face": "(0 1 1)", "termination": "O, with O at 0.66 Å and Ce at 1.02 Å beneath it as cut"}, "method": {"name": "r²SCAN+U (U = 1 eV on Ce) on a slab", "program": "dft"}, "notes": ["The cut isn't flat, but goes round some atoms.", "The cut breaks 12.8 Ce–O (2.45 to 2.67 Å) bonds per nm², for the two new faces together.", "In the slab, the orbitals that have a U started from the crystal's own filling. The free atoms were slightly shaken. The outer ions' other fillings weren't searched, and one may lie lower.", "The slab is bare and stoichiometric. A learned potential (PET-OMat) chose its cut and starting positions, from which r²SCAN+U relaxed it.", "The remaining notes are on the crystal's structure and ground state.", "In our tests on UO₂, CeO₂ and CeF₃, the gap in r²SCAN+U was about 1 to 3 eV too narrow (against the measured gaps in Chen and Kaltsoyannis, J. Phys. Chem. C 126, 11426, 2022; Lukens et al., Chemical Science, 2023; and Itoh et al., Journal of Luminescence, 2009).", "r²SCAN+U can choose the wrong magnetic order, or give one to a crystal that really has none."], "caution": "Some of these results are doubtful; see the notes after them.", "values": {"surface_energy_J_per_m2": null, "ionisation_energy_eV": null, "electron_affinity_eV": null}, "structure": {"cell": {"a": 6.478, "b": 7.049, "c": 8.223, "beta": 126.26}, "sites": [["Ce", "4e", 0.1841, 0.1594, 0.2846], ["P", "4e", 0.3069, 0.6632, 0.1946], ["O", "4e", 0.1158, 0.6691, 0.6174], ["O", "4e", 0.1926, 0.5065, 0.2495], ["O", "4e", 0.3318, 0.6058, 0.0261], ["O", "4e", 0.4186, 0.2141, 0.1284]], "relaxed_in": "r²SCAN+U (U = 1 eV on Ce)", "starting_structure": "a measured one from the Crystallography Open Database", "slab": {"atoms": 72, "thickness_A": 14.5, "surface_cell": {"a": 6.48, "b": 9.81, "gamma": 80.5}}}, "ground_state": {"method": "r²SCAN+U", "program": "dft", "energy_above_hull_meV_per_atom": 0, "magnetic_order": "ferromagnetic", "kind_of_order_is_decided_in_this_method": false}, "notes_on_the_results": {"notes": ["The slab, or the cell that it's set against, may not have kept the crystal's state of spins and orbitals. So its figures are unreliable, and none is given as a value.", "The remaining notes are on the crystal's structure and ground state.", "One compound that might be among its lowest competing phases, Ce₁₆O₂₇ (from the Materials Project, space group P1, with 86 atoms in its primitive cell), went uncalculated, so the energy above the hull may be too low.", "The magnetic order is undecided, since the lowest states are too close to rank with confidence.", "The gap depends on the order: in r²SCAN+U and on the same k-points, another state, with opposed spins and no net moment, has a gap that is 0.07 eV wider."], "on_the_method": {"known_error": "None applies, since it gives no value."}}, "run_times": {"this_property": ["The learned potential PET-OMat, first guess at the structure, which DFT may not use (24 atoms): 11 s on 4 vCPUs (AMD EPYC).", "The learned potential PET-OMat, screening and relaxations of candidate slabs, 4 runs: from 2.3 min (at most 96 atoms, 1 face) to 12 min (at most 96 atoms, 13 faces) on 16 vCPUs, summing to 22 min.", "r²SCAN+U relaxation in a fixed cell, with its SCF unconverged, 2 runs (spin-polarised, cell with vacuum): 5.0 min (48 atoms, 9 k-points) and 35 min (72 atoms, 6 k-points) on 16 vCPUs.", "r²SCAN+U relaxation in a fixed cell, 2 runs (spin-polarised, cell with vacuum): 60 min (48 atoms, 9 k-points, 9 steps) and 64 min (72 atoms, 6 k-points, 5 steps) on 32 vCPUs (Intel Xeon).", "r²SCAN+U relaxation in a fixed cell, 5 runs (spin-polarised): from 2.6 min (24 atoms, 48 k-points, 5 steps) to 21 min (72 atoms, 9 k-points, cell with vacuum, 7 steps) on 16 vCPUs, summing to 53 min.", "r²SCAN+U single point, 8 runs (spin-polarised): from 41 s (24 atoms, 48 k-points) to 15 min (72 atoms, 12 k-points, cell with vacuum) on 16 vCPUs, summing to 30 min.", "r²SCAN+U single point with band energies (72 atoms, 12 k-points, bands at 20 k-points, spin-polarised, cell with vacuum): 13 min on 32 vCPUs (Intel Xeon).", "r²SCAN+U single point with band energies (24 atoms, 24 k-points, bands at 1 k-point, spin-polarised): 95 s on 4 vCPUs (Intel Xeon).", "HSE06 single point with band energies (24 atoms, 24 k-points, bands at 2 k-points, spin-polarised): 13 min on 16 vCPUs (Intel Xeon).", "HSE06 single point, with its SCF unconverged (48 atoms, 4 k-points, spin-polarised, cell with vacuum): 14 min on 16 vCPUs (Intel Xeon).", "HSE06 single point (48 atoms, 4 k-points, spin-polarised, cell with vacuum): 56 min on 16 vCPUs (AMD EPYC).", "Together these used 134 vCPU-hours.", "These runs were for 3 cuts of its faces together."]}}